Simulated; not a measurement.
{"formula": "WMoCr", "space_group": "P3m1", "property": "optical response and colour of a metal", "method": {"name": "r²SCAN", "program": "dft", "known_error": "In our tests on 21 metals, its reflectance near 633 nm missed the measured one by 4 percentage points in the median, but by 19 to 28 in copper, TiN and AuAl₂, and in an earlier test by 38 in VN."}, "notes": ["The spectrum is that of independent particles, without local fields or spin–orbit coupling. The free electrons' damping isn't calculated, but taken as 0.1 eV. The transitions between bands are smeared by 0.1 eV, and their lifetimes, which would smooth peaks and dips, are left out.", "A reflectance is a flat surface's at normal incidence, and the colour is that of its mirror reflection in daylight. They and ε are means over polarisations. The film is free-standing and has that mean ε, and the sunlight is AM1.5G. The sphere is far smaller than the wavelength, and a value for a range is a mean over photon energy.", "These are the figures of the magnetic order that is given, and can change much with that order. The plasma energy and colour can be far off if the moments are false.", "The lowest plasmon is taken as the first energy at which ε₁ rises through zero with an ε₂ under 2, or under 5 if that zero is sharp. The strongest peak of energy loss can lie far higher. Over 8 eV ε₁ often grazes zero, so the plasmon can be many eV wide, and another zero could have counted. Its energy hasn't been tested against measurement.", "The remaining notes are on the crystal's structure and ground state.", "r²SCAN puts the magnetic metals Cr, Fe and Co too low in energy beside many of their compounds, so one that has been made can seem unstable, most of all where that element is among its competing phases."], "caution": "The crystal's structure or ground state is in some doubt; see the notes after the results.", "structure": {"cell": {"a": 4.33, "c": 5.32}, "sites": [["W", "1a", 0, 0, 0], ["W", "1b", "1/3", "2/3", 0.3237], ["Mo", "1a", 0, 0, 0.4996], ["Mo", "1c", "2/3", "1/3", 0.6719], ["Cr", "1b", "1/3", "2/3", 0.8355], ["Cr", "1c", "2/3", "1/3", 0.161]], "relaxed_in": "r²SCAN", "starting_structure": "a calculated one from the Alexandria database"}, "values": {"unscreened_plasma_energy_of_free_electrons_eV": 5.95, "least_unscreened_plasma_energy_over_polarisations_eV": 5.87, "polarisation_of_plasmon_and_onset": "none, as they are those of the mean ε", "lowest_plasmon_eV": 11.73, "interband_onset_eV": null, "reflectance_percent": {"450 nm": 58, "550 nm": 59, "633 nm": 58, "650 nm": 58}, "permittivity_at_633_nm": {"ε1": 4.8, "ε2": 31}, "interband_ε2": {"0.5 eV": 32, "0.75 eV": 35, "1 eV": 44, "1.25 eV": 56, "1.5 eV": 37, "2 eV": 31, "3 eV": 26, "5 eV": 20}, "colour_CIELAB": {"L*": 81, "a*": -1, "b*": 0, "C*": 1}, "sunlight_absorbed_by_an_opaque_piece_percent": 37, "daylight_through_a_10_nm_film_percent": 13, "width_of_hyperbolic_range_eV": 0.0, "absorption_of_a_small_sphere_in_water_um2_per_um3": {"400 to 700 nm": 8.6, "700 to 1350 nm": 3.3}, "mean_interband_ε2_from_800_to_2500_nm": 43}, "ground_state": {"method": "r²SCAN", "program": "dft", "energy_above_hull_meV_per_atom": 143, "magnetic_order": "ferromagnetic"}, "notes_on_the_results": {"notes": ["The free electrons' plasma energy is 5.95 eV (5.9 across c and 6.1 along c). The mean ε₁ first rises through zero at 0.86 eV, but with an ε₂ of 39 that is too damped to count as a plasmon. The lowest zero that is sharp, or has little loss, is the plasmon at 11.73 eV.", "Up to 8 eV, the mean ε₂ of the transitions between bands has a local peak of 63 at 1.2 eV. It is already over 1 at 0.3 eV, the lowest energy that is looked at, so no onset is given. A clear window, in which it stays under 1 just above the plasmon, is looked for only where the plasmon lies under 5 eV.", "The absorption of a small sphere of it in water has no strong, clear peak between 0.5 and 5 eV, but rises to 24 μm² per μm³ by 5 eV. The sphere's plasmon needs ε₁ near −3.5 and a small ε₂.", "From 2.58 eV to 3.20 eV, ε₁ is negative for one polarisation and positive for another, and that is the widest of several such stretches. But to count as hyperbolic it has to be larger in size than ε₂ in both, and no such range is 0.05 eV wide. Within that stretch it comes nearest at 2.72 eV, where ε is −0.90 + 28i across c and 1.7 + 27i along c.", "The remaining notes are on the crystal's structure and ground state.", "DFT often gives a metal weak moments that the real one lacks, so this one's may not be real."]}, "run_times": {"this_property": ["r²SCAN single point with independent-particle optics (6 atoms, 1,152 k-points, 103 bands, k·p interpolation between the k-points, spin-polarised): 4.2 min on 4 vCPUs (AMD EPYC)."]}}